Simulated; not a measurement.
{"formula": "Mo3Al", "space_group": "Pm-3n", "property": "dilute substitutional solute", "of": {"solute": "Ru"}, "method": {"name": "r²SCAN supercell, relaxed in a fixed cell and corrected for its strain", "program": "dft", "known_error": "In pure non-magnetic metals, plain r²SCAN missed 22 measured heats of solution by 0.13 eV on average and up to 0.5, 32 changes of volume by 0.6 Å³ and up to 3.8, with transition metals' the worst, and 18 bindings with a vacancy by 0.07 eV and up to 0.2, and all three heats at saturation were 0.3 to 0.7 eV too high; no compound was checked."}, "notes": ["One atom of Ru took the place of one of Mo or Al in a supercell of 64 atoms that repeats every 9.9 Å, and the atoms were relaxed in the fixed cell. Each of two unlike sites was calculated."], "values": {"replaces": "Mo", "heat_of_solution_from_its_element_eV": -0.07, "chemical_potential_of_the_replaced_atom_for_that_heat_from_its_element_eV": -0.2, "heat_of_solution_at_saturation_eV": 0.62, "change_of_volume_Å3_per_solute_atom": -1.9, "strongest_binding_with_a_neighbouring_vacancy_eV": 0.38, "that_vacancy_is_of": "Mo"}, "structure": {"cell": {"a": 4.946}, "sites": [["Mo", "6c", 0.25, 0, 0.5], ["Al", "2a", 0, 0, 0]], "relaxed_in": "r²SCAN", "starting_structure": "a calculated one from the Materials Project"}, "ground_state": {"method": "r²SCAN", "program": "dft", "energy_above_hull_meV_per_atom": 0, "magnetic_order": "none"}, "notes_on_the_results": {"notes": ["Its heat of solution on Mo is −0.07 eV, counted from hcp Ru (space group P6_3/mmc), so dissolving it gives off heat. That is for the growth of the host that favours the solute most, with a chemical potential, counted from the element at 0 K, of −0.20 eV for Mo, in equilibrium with solid Mo₃Al₈ from the Materials Project. The heat would be 0.89 eV on Al, in the growth that favours each. So those differences needn't be site preferences. The Ru prefers the site of Mo to that of Al by 1.54 eV where the host is grown poorest in Mo, and the site of Mo to that of Al by 0.76 eV where it is poorest in Al. At saturation the heat on Mo is 0.62 eV, with chemical potentials, counted from the elements at 0 K, of −0.50 eV for Ru and 0.00 eV for Mo, in equilibrium with elemental Mo and solid MoRu₄Al₃ from Alexandria. That heat depends on how stable solid MoRu₄Al₃ really is, for which only a predicted structure was used. The higher the heat at saturation, the less dissolves.", "With the Ru on Mo, relaxing moves the nearest atoms: 2 Mo by 0.01 Å outwards; 4 Al by 0.02 Å inwards. The Ru stays on the site, and as nearest neighbours has 2 Mo at 2.49 Å and 4 Al at 2.74 Å. By the cell's stress and the host's bulk modulus, each atom of Ru would shrink the crystal by 1.9 Å³, or 12% of a mean atom's volume. The Ru has next to no moment.", "On Al the Ru would change the volume by +1.3 Å³, and has 12 Mo at 2.76 Å.", "Its binding energy with a vacancy of Mo at 2.47 Å is 0.38 eV, so they attract. There the Ru, which is on Mo, moves 0.06 Å towards the empty site. With other neighbours it is 0.23 eV for Al at 2.76 Å. Each is counted from the solute and the vacancy in cells of their own, with every cell corrected for its strain. A lone vacancy takes 3.34 eV on Mo and 3.45 eV on Al, in the growth for which the heat of solution is given.", "No site between the atoms was calculated. Each cell was relaxed again after the Ru, or a lone vacancy's neighbour, had been pushed 0.3 Å off its place, so that no symmetry could hold it. That gained no more than 0.02 eV. A lower form may still have been missed. Zero-point motion and the entropy of vibrations are left out."]}, "run_times": {"this_property": ["Choice of a supercell: 2 s on 16 vCPUs (AMD EPYC).", "r²SCAN single point, 3 runs (8 atoms, 2,048 k-points): 9 to 13 s each on 4 vCPUs, summing to 34 s.", "r²SCAN single point, 14 runs: from 20 s (64 atoms, 3×3×3 k-mesh, spin-polarised) to 5.2 min (63 atoms, 256 k-points) on 16 vCPUs (AMD EPYC), summing to 23 min.", "r²SCAN relaxation in a fixed cell, 18 runs (3×3×3 k-mesh): from 14 s (64 atoms, 3 steps) to 2.3 min (64 atoms, 6 steps) on 16 vCPUs (AMD EPYC), summing to 18 min.", "Together these used 11 vCPU-hours.", "Its runs, timed or not, include those on the perfect crystal, but not any shared ones behind its elements' energies and its competing phases."]}}